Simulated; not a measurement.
{"formula": "C12H14Cu3N16O6", "space_group": "P-1", "property": "electric field gradients and quadrupole couplings", "method": {"name": "r²SCAN+rVV10", "program": "dft", "known_error": "In our tests on 74 crystals, none a known magnet or with a U, 83 quadrupole couplings lay typically 10% from the measured ones, but small ones can be far off, and in four salts with nearly degenerate d orbitals Fe's Mössbauer splittings were mostly 1.6 to 3 times too large."}, "notes": ["The gradients are for atoms at rest. Vzz is the tensor's principal value of largest size. A coupling is the size of eQVzz/h, for the isotope's tabulated quadrupole moment Q (Stone, IAEA, INDC(NDS)-0833, 2021). A site's number counts its element's sites in the structure's order.", "The gradients are those of the magnetic state, whose order, uneven filling of the orbitals or slight distortion can give a site a gradient or an asymmetry that the structure's symmetry forbids. Where it makes a site's atoms differ, the largest is given. An NQR line leaves out the hyperfine field of that order, which would split it.", "Our tests had no ²H, and no ¹⁴N in a molecule. Where water or a CH₃, NH₃ or NH₄ group turns, a measured coupling is an average, and can be far smaller.", "The remaining notes are on the crystal's structure and ground state.", "r²SCAN makes azides too stable beside N₂. So an azide can seem stable though the real one would release energy by giving off N₂.", "Without a U, the gap in r²SCAN+rVV10 of a compound with moments on an open d shell can be several times too narrow.", "r²SCAN+rVV10 can choose the wrong magnetic order, or give one to a crystal that really has none."], "caution": "Some of these results are doubtful; see the notes after them.", "structure": {"cell": {"a": 6.019, "b": 9.896, "c": 10.585, "alpha": 111.99, "beta": 101.89, "gamma": 105.39}, "sites": [["Cu", "1a", 0, 0, 0], ["Cu", "2i", 0.2574, 0.5146, 0.502], ["C", "2i", 0.0459, 0.9436, 0.736], ["C", "2i", 0.1171, 0.9652, 0.2473], ["C", "2i", 0.2051, 0.9162, 0.3467], ["C", "2i", 0.3193, 0.8499, 0.1042], ["C", "2i", 0.4027, 0.7968, 0.2033], ["C", "2i", 0.4516, 0.3042, 0.8241], ["O", "2i", 0.0906, 0.8968, 0.6217], ["O", "2i", 0.1307, 0.9226, 0.8454], ["O", "2i", 0.4104, 0.7627, 0.5616], ["N", "2i", 0.0654, 0.5442, 0.6385], ["N", "2i", 0.0846, 0.521, 0.7438], ["N", "2i", 0.103, 0.5035, 0.846], ["N", "2i", 0.1751, 0.9309, 0.1268], ["N", "2i", 0.3155, 0.2726, 0.1218], ["N", "2i", 0.345, 0.8317, 0.324], ["N", "2i", 0.3725, 0.3661, 0.2396], ["N", "2i", 0.4419, 0.4693, 0.3616], ["H", "2i", 0.1599, 0.9446, 0.4451], ["H", "2i", 0.2974, 0.811, 0.597], ["H", "2i", 0.3233, 0.2807, 0.7221], ["H", "2i", 0.367, 0.8265, 0.007], ["H", "2i", 0.3549, 0.2891, 0.8972], ["H", "2i", 0.4113, 0.7782, 0.4751], ["H", "2i", 0.4236, 0.5723, 0.1231]], "relaxed_in": "r²SCAN+rVV10", "starting_structure": "a measured one from the Crystallography Open Database"}, "values": {"sites": {"Cu1": {"Vzz_1e21_V_per_m2": -7.97, "asymmetry": 0.4, "Vzz_axis": "at 89° to its shortest bond (to O)", "isotope": "63Cu", "quadrupole_coupling_size_MHz": 42.4, "highest_NQR_line_MHz": 21.8}, "Cu2": {"Vzz_1e21_V_per_m2": -15.1, "asymmetry": 0.21, "Vzz_axis": "towards a neighbouring O", "isotope": "63Cu", "quadrupole_coupling_size_MHz": 80.5, "highest_NQR_line_MHz": 40.5}, "C1": {"Vzz_1e21_V_per_m2": 3.39, "asymmetry": 0.35}, "C2": {"Vzz_1e21_V_per_m2": -2.27, "asymmetry": 0.91}, "C3": {"Vzz_1e21_V_per_m2": 3.58, "asymmetry": 0.66}, "C4": {"Vzz_1e21_V_per_m2": 2.84, "asymmetry": 0.93}, "C5": {"Vzz_1e21_V_per_m2": 3.45, "asymmetry": 0.52}, "C6": {"Vzz_1e21_V_per_m2": 0.98, "asymmetry": 0.43}, "O1": {"Vzz_1e21_V_per_m2": -13.0, "asymmetry": 0.37, "isotope": "17O", "quadrupole_coupling_size_MHz": 8.07, "highest_NQR_line_MHz": 2.36}, "O2": {"Vzz_1e21_V_per_m2": 9.92, "asymmetry": 0.77, "isotope": "17O", "quadrupole_coupling_size_MHz": 6.14, "highest_NQR_line_MHz": 1.69}, "O3": {"Vzz_1e21_V_per_m2": -11.7, "asymmetry": 0.87, "isotope": "17O", "quadrupole_coupling_size_MHz": 7.27, "highest_NQR_line_MHz": 1.96}, "N1": {"Vzz_1e21_V_per_m2": 7.29, "asymmetry": 0.39, "isotope": "14N", "quadrupole_coupling_size_MHz": 3.6, "highest_NQR_line_MHz": 3.05}, "N2": {"Vzz_1e21_V_per_m2": -0.7, "asymmetry": 0.4, "isotope": "14N", "quadrupole_coupling_size_MHz": 0.345, "highest_NQR_line_MHz": 0.293}, "N3": {"Vzz_1e21_V_per_m2": 2.57, "asymmetry": 0.95, "isotope": "14N", "quadrupole_coupling_size_MHz": 1.27, "highest_NQR_line_MHz": 1.26}, "N4": {"Vzz_1e21_V_per_m2": -6.44, "asymmetry": 0.42, "isotope": "14N", "quadrupole_coupling_size_MHz": 3.18, "highest_NQR_line_MHz": 2.72}, "N5": {"Vzz_1e21_V_per_m2": -2.32, "asymmetry": 0.41, "isotope": "14N", "quadrupole_coupling_size_MHz": 1.15, "highest_NQR_line_MHz": 0.979}, "N6": {"Vzz_1e21_V_per_m2": -9.44, "asymmetry": 0.38, "isotope": "14N", "quadrupole_coupling_size_MHz": 4.67, "highest_NQR_line_MHz": 3.94}, "N7": {"Vzz_1e21_V_per_m2": -0.7, "asymmetry": 0.5, "isotope": "14N", "quadrupole_coupling_size_MHz": 0.347, "highest_NQR_line_MHz": 0.304}, "N8": {"Vzz_1e21_V_per_m2": 6.8, "asymmetry": 0.32, "isotope": "14N", "quadrupole_coupling_size_MHz": 3.36, "highest_NQR_line_MHz": 2.79}, "H1": {"Vzz_1e21_V_per_m2": 2.64, "asymmetry": 0.06, "isotope": "2H", "quadrupole_coupling_size_MHz": 0.182, "highest_NQR_line_MHz": 0.14}, "H2": {"Vzz_1e21_V_per_m2": 3.13, "asymmetry": 0.12, "isotope": "2H", "quadrupole_coupling_size_MHz": 0.216, "highest_NQR_line_MHz": 0.169}, "H3": {"Vzz_1e21_V_per_m2": 2.8, "asymmetry": 0.04, "isotope": "2H", "quadrupole_coupling_size_MHz": 0.193, "highest_NQR_line_MHz": 0.147}, "H4": {"Vzz_1e21_V_per_m2": 2.78, "asymmetry": 0.07, "isotope": "2H", "quadrupole_coupling_size_MHz": 0.192, "highest_NQR_line_MHz": 0.147}, "H5": {"Vzz_1e21_V_per_m2": 2.77, "asymmetry": 0.03, "isotope": "2H", "quadrupole_coupling_size_MHz": 0.192, "highest_NQR_line_MHz": 0.145}, "H6": {"Vzz_1e21_V_per_m2": 3.3, "asymmetry": 0.12, "isotope": "2H", "quadrupole_coupling_size_MHz": 0.228, "highest_NQR_line_MHz": 0.177}, "H7": {"Vzz_1e21_V_per_m2": 2.75, "asymmetry": 0.02, "isotope": "2H", "quadrupole_coupling_size_MHz": 0.19, "highest_NQR_line_MHz": 0.144}}}, "ground_state": {"method": "r²SCAN+rVV10", "program": "dft", "energy_above_hull_meV_per_atom": 316, "magnetic_order": "ferromagnetic", "kind_of_order_is_decided_in_this_method": false}, "notes_on_the_results": {"notes": ["By Löwdin's projections, Cu1's d orbitals hold 9.29 electrons, and dxy + dx²−y² − (dxz + dyz)/2 − dz² is −0.54, with z along the axis of Vzz; Cu2's d orbitals hold 9.34 electrons, and dxy + dx²−y² − (dxz + dyz)/2 − dz² is −0.54, with z along the axis of Vzz. These counts move charge from anions to cations, so they compare only between sites with like neighbours, and to about 0.03 electron. A positive imbalance makes Vzz more positive, but uneven p orbitals, which aren't counted, often outweigh it.", "Where the asymmetry is near 1, Vzz's sign and axis say little.", "The remaining notes are on the crystal's structure and ground state.", "Its volume ends 6% smaller than in the measured structure from which it began. The calculation leaves out thermal and zero-point expansion.", "The magnetic order is undecided, since the lowest states are too close to rank with confidence."]}, "run_times": {"this_property": ["r²SCAN+rVV10 single point with electric field gradients (51 atoms, 96 k-points, spin-polarised): 88 s on 16 vCPUs (AMD EPYC).", "r²SCAN+rVV10 single point (51 atoms, 96 k-points, spin-polarised): 2.4 min on 16 vCPUs (AMD EPYC).", "Together these used 61 vCPU-minutes."]}}